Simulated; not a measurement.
{"step": "Ge–F + H₂O → Ge–OH + HF", "site": "a dangling bond on Ge, backed by two Ge and one O", "place": "0.9 Å into the Ge from interface 1, Ge(001) under GeO₂", "stack": "GeO₂ on Ge(001)", "series": ["water at one passivated site (at H99, a dangling bond on Ge, backed by two Ge and one O) in a stack of GeO₂ on Ge(001), by the passivant", "the step X–F + H₂O → X–OH + HF (X is the site's own atom), at the dangling bonds in a stack of GeO₂ on Ge(001)"], "model": "The clean cell has 193 atoms and is 11.4 × 11.4 Å in the plane. It repeats 18 Å of Ge and 11 Å of amorphous GeO₂, with no vacuum. In the plane the Ge has r²SCAN's lattice constant (a = 5.677 Å). The film is one small, fully bonded network of about 3.6 g/cm³, which stands in for the glass. The channel's atoms with one, two and three bonds to O number 4, 4 and 0 at interface 1, and 1, 4 and 3 at interface 2. The cell is one of 48 networks that were annealed by switching bonds under a model of springs, with six H atoms on chosen sorts of site. The learned potential PET-MAD relaxed the lowest, and r²SCAN chose among eight for a low energy, a clean gap, a small field in the channel and a usual density. The cell was aged until 47 anneals and pushes with PET-MAD proposed nothing that r²SCAN put 0.01 eV lower. r²SCAN then relaxed its atoms and its period. A real interface has many local structures, and this is only one.", "method": "Plane-wave PAW DFT in our DFT code, with waves that fade out about a cutoff of 510 eV and end at 561, the one k-point (¼, ¼, ¼) and 0.01 eV of Gaussian smearing. A model of springs sketched routes for this step, with its possible partners and the sides from which they meet. A learned potential followed those, and proposed 4 routes. The meta-GGA r²SCAN took a single point at each one's top, and relaxed the ends of each, with all atoms free in a fixed lattice. It ran a climbing-image nudged elastic band of five inner images on 2 of them, and the one with about the lowest top is given, with a preference for the named bonds and for low ends. The screened hybrid HSE06 then relaxed that route's ends and band again. The values in the double range-separated hybrid HISS are single points on HSE06's structures. The values in r²SCAN+rVV10 and the GGA RPBE are single points on r²SCAN's structures. The periodic images of each stage's fitted dipole are removed by this study's own model of layered dielectrics. Every functional's start, top and end were solved with a search for lower electronic states. This is one step at one site of one model, and another mechanism can be lower. The energies have no vibrations, tunnelling or temperature.", "known_errors": "Against 10 measured activation energies of H₂'s reaction with dangling bonds and of the H's loss, with zero-point terms, HSE06 was 0.35 eV off on average (16% of their size). That missed our marks, but beat predicting no change between like cases. The others' mean misses were: HISS 0.36 eV (17%), r²SCAN 0.39 eV (18%). At the Si and Ge of a channel, its barriers counted from H₂ in the gas were on average 0.33 eV too low (21%), and its energies to free an H atom 0.48 eV too high (18%). Some of the measured barriers count from H₂ dissolved in the oxide, which could move that first error by 0.1 eV (6%) either way. Those are all in Si, SiGe, SiC or SiO₂, and no other material's, passivant's or step's energy was checked. In 162 cases drawn at random, a wider search from another seed found a top over 0.1 eV lower in r²SCAN for 11, by up to 1.05 eV (65% of its barrier). In 124 cases, VASP's r²SCAN barrier on the same structures differed by 0.01 eV on average (0.9%). A site alone was relaxed once from the clean stack's structure, with no search for lower forms. ", "notes": ["In HSE06 the path passes a well of at least 0.21 eV, so it is more than one step, and only one of its tops was climbed."], "conventions": "The reaction energy is the end's less the start's. Each is this route's own local minimum, with the reactants or the products side by side, and their lowest form can lie well under it. Atoms keep their numbers in the clean stack, but for added ones and the site's own H, which follow those, and z runs across the layers. Each near atom is given in one periodic image, so a bond may cross the cell's edge. An IAO charge is an atom's charge in our DFT code's intrinsic atomic orbitals.", "bonds_in_HSE06": {"broken": ["Ge91–F194", "O195–H197"], "formed": ["Ge91–O195", "F194–H197"]}, "barrier_eV": {"HSE06": 0.83, "HISS": 0.9, "r²SCAN": 0.8, "r²SCAN+rVV10": 0.8, "RPBE": 0.73}, "reverse_barrier_eV": {"HSE06": 0.74, "HISS": 0.77, "r²SCAN": 0.73, "r²SCAN+rVV10": 0.73, "RPBE": 0.72}, "reaction_energy_eV": {"HSE06": 0.09, "HISS": 0.13, "r²SCAN": 0.08, "r²SCAN+rVV10": 0.06, "RPBE": 0.01}, "eV over the neutral passivated site alone and H₂O in the gas": {"start": {"HSE06": 0.06, "HISS": 0.02, "r²SCAN": -0.2, "r²SCAN+rVV10": -0.43, "RPBE": 0.52}, "top": {"HSE06": 0.89, "HISS": 0.92, "r²SCAN": 0.6, "r²SCAN+rVV10": 0.37, "RPBE": 1.25}, "end": {"HSE06": 0.15, "HISS": 0.15, "r²SCAN": -0.13, "r²SCAN+rVV10": -0.36, "RPBE": 0.53}}, "agreement_of_the_functionals": {"spread_of_the_barrier": "0.17 eV, or 20% of HSE06's barrier", "all_give_the_reaction_energy_one_sign": true}, "paths": {"HSE06": {"distance_along_it_angstrom": [0.0, 2.62, 4.95, 6.37, 8.67, 10.8, 12.73], "uncorrected_energy_eV": [0.0, 0.18, 0.55, 0.61, 0.39, 0.83, 0.09], "lengths_angstrom": {"Ge91–F194": [1.74, 1.75, 1.73, 1.77, 1.81, 2.28, 2.99], "Ge91–O195": [4.62, 3.33, 3.08, 2.18, 1.9, 1.86, 1.75], "F194–H197": [2.83, 1.69, 2.2, 2.74, 3.12, 1.36, 0.95], "O195–H197": [0.98, 0.97, 0.96, 0.98, 1.0, 1.08, 2.83]}}, "r²SCAN": {"distance_along_it_angstrom": [0.0, 2.17, 4.2, 6.4, 8.37, 10.14, 12.05], "uncorrected_energy_eV": [0.0, 0.1, 0.46, 0.64, 0.48, 0.8, 0.08], "lengths_angstrom": {"Ge91–F194": [1.75, 1.74, 1.76, 1.76, 1.82, 2.29, 3.01], "Ge91–O195": [4.71, 3.48, 3.21, 2.13, 1.92, 1.87, 1.76], "F194–H197": [2.92, 2.11, 1.62, 2.5, 2.77, 1.37, 0.96], "O195–H197": [0.98, 0.97, 0.97, 0.99, 0.97, 1.09, 2.83]}}}, "hydrogen's_vibrations_in_r²SCAN": {"moving_atoms_with_all_others_held": ["H197"], "harmonic_modes_per_cm": {"start": [652, 1272, 3258], "top": [694, 1168, 2019], "end": [724, 834, 3215]}, "note": "The top's unstable mode needs atoms that are held here, so it isn't among these, and the top's zero-point term keeps a mode too many.", "zero_point_energy_to_add_eV": {"barrier": {"H": -0.081, "D": -0.057}, "reverse_barrier": {"H": -0.055, "D": -0.039}, "reaction_energy": {"H": -0.025, "D": -0.018}}}, "rates": {"about": "Estimates as (kT/h) exp(−barrier/kT), with any zero-point term above, and with no entropy or tunnelling. They are for atoms that already lie as at that end, so the supply of a reactant isn't in them. A barrier under 0.15 eV has none, nor has a path with no top between its ends, or an end that is held or that lies over a dip. The isotope ratio is from the harmonic partition functions of the modes above. An error of 0.1 eV is a factor of 18 at 125 °C, and of 6 at 400 °C.", "forward at 125 °C": {"log10_per_second": {"HSE06": 3.4, "HISS": 2.6, "r²SCAN": 3.8, "r²SCAN+rVV10": 3.8, "RPBE": 4.7}, "spread_in_decades": 2.1, "rate_over_that_with_D_for_every_moving_H": 2.0}, "forward at 400 °C": {"log10_per_second": {"HSE06": 7.5, "HISS": 7.0, "r²SCAN": 7.8, "r²SCAN+rVV10": 7.8, "RPBE": 8.3}, "spread_in_decades": 1.3, "rate_over_that_with_D_for_every_moving_H": 1.5}, "reverse at 125 °C": {"log10_per_second": {"HSE06": 4.2, "HISS": 3.9, "r²SCAN": 4.4, "r²SCAN+rVV10": 4.4, "RPBE": 4.5}, "spread_in_decades": 0.6, "rate_over_that_with_D_for_every_moving_H": 1.6}, "reverse at 400 °C": {"log10_per_second": {"HSE06": 8.0, "HISS": 7.8, "r²SCAN": 8.1, "r²SCAN+rVV10": 8.1, "RPBE": 8.2}, "spread_in_decades": 0.4, "rate_over_that_with_D_for_every_moving_H": 1.3}}, "electrons_in_HSE06": {"gap of Ge, eV": 0.67, "start": {"iao_charges": {"F194": -0.51, "O195": -0.78, "H196": 0.38, "H197": 0.38, "Ge91": 1.0}}, "top": {"iao_charges": {"F194": -0.64, "O195": -0.66, "H196": 0.38, "H197": 0.42, "Ge91": 0.94}}, "end": {"iao_charges": {"F194": -0.51, "O195": -0.79, "H196": 0.37, "H197": 0.46, "Ge91": 0.95}}}, "ends_in_HSE06": {"start": [{"atom": "F194", "bonds_angstrom": {"Ge91": 1.742}}, {"atom": "O195", "bonds_angstrom": {"H196": 0.974, "H197": 0.977}, "bond_angles_degrees": [105.6]}, {"atom": "H196", "bonds_angstrom": {"O195": 0.974}}, {"atom": "H197", "bonds_angstrom": {"O195": 0.977}}, {"atom": "Ge91", "bonds_angstrom": {"F194": 1.742, "O165": 1.742, "Ge81": 2.438, "Ge88": 2.471}, "bond_angles_degrees": [98.9, 102.3, 106.2, 110.1, 113.0, 124.7]}], "end": [{"atom": "F194", "bonds_angstrom": {"H197": 0.952}}, {"atom": "O195", "bonds_angstrom": {"H196": 0.975, "Ge91": 1.751}, "bond_angles_degrees": [112.3]}, {"atom": "H196", "bonds_angstrom": {"O195": 0.975}}, {"atom": "H197", "bonds_angstrom": {"F194": 0.952}}, {"atom": "Ge91", "bonds_angstrom": {"O195": 1.751, "O165": 1.753, "Ge81": 2.413, "Ge88": 2.476}, "bond_angles_degrees": [98.6, 100.0, 106.7, 111.7, 112.1, 124.4]}]}, "near_atoms_in_HSE06_angstrom": {"start": {"H197": [3.74, 0.86, 0.25], "O195": [4.6, 0.42, 0.27], "F194": [1.25, -0.42, -0.16], "H196": [4.46, -0.42, 0.73], "O156": [-0.19, 1.85, 0.65], "Ge91": [0.58, -0.6, -1.76], "O187": [-0.9, -2.05, 1.5], "O165": [-0.72, -1.7, -1.38], "O145": [2.52, 1.85, -0.18], "Ge126": [1.44, 2.25, 1.15], "Ge122": [-1.67, 2.71, 1.04], "Ge117": [0.31, -2.0, 2.75], "Ge88": [-0.59, 1.19, -3.0], "O137": [0.11, -0.45, 3.46], "O148": [1.94, -2.1, 2.17], "O185": [-2.85, 1.73, 1.82], "O150": [-2.43, 3.14, -0.46], "Ge127": [-2.36, -2.92, 1.21], "O147": [1.8, 1.65, 2.74], "Ge81": [2.28, -1.73, -3.09], "O182": [-2.26, -3.72, -0.33], "O164": [-3.84, -1.98, 1.04], "O181": [-4.14, 0.48, -0.41], "O158": [3.13, -3.33, -0.15], "Ge92": [3.51, 2.74, -1.44], "Ge115": [3.31, -2.94, 1.54], "Ge121": [-4.43, 1.31, 1.11], "O144": [4.65, -1.81, 1.69], "Ge95": [-5.15, -0.34, -1.64], "O170": [5.3, -1.8, -1.15], "O167": [-4.94, 0.21, 2.4], "Ge119": [-5.05, -1.51, 2.2], "O183": [-5.26, 2.84, 0.95]}, "top, those over 0.1 Å from the start": {"H197": [0.0, 0.0, 0.0], "O195": [1.02, -0.32, -0.2], "F194": [-1.22, 0.06, -0.59], "H196": [1.68, 0.41, -0.14], "O156": [0.0, 1.86, 0.96], "Ge91": [0.46, -0.67, -1.94], "O187": [-0.93, -1.93, 1.54], "O165": [-0.29, -2.22, -1.66], "O145": [2.62, 1.72, 0.07], "Ge126": [1.62, 2.37, 1.4], "Ge122": [-1.55, 2.66, 1.1], "Ge88": [-0.63, 1.13, -3.14], "O137": [0.22, -0.34, 3.43], "O150": [-2.31, 3.0, -0.42], "Ge127": [-2.39, -2.8, 1.24], "O147": [1.96, 1.84, 3.01], "O164": [-3.86, -1.87, 1.01], "O181": [-4.45, 0.63, -0.4], "Ge92": [3.56, 2.58, -1.31], "Ge121": [-4.35, 1.39, 1.17], "O144": [4.59, -1.73, 1.66], "O170": [5.15, -1.63, -1.09], "O167": [-5.04, 0.3, 2.36], "Ge119": [-5.13, -1.43, 2.14], "O183": [-5.22, 2.9, 1.05]}, "end, those over 0.1 Å from the start": {"H197": [-1.3, -0.58, 0.48], "O195": [1.43, -0.5, -0.22], "F194": [-1.75, -0.06, -0.18], "H196": [2.06, 0.24, -0.21], "O156": [-0.02, 1.84, 0.77], "Ge91": [0.69, -0.7, -1.79], "O187": [-1.07, -1.83, 1.53], "O165": [-0.35, -2.06, -1.42], "O145": [2.73, 1.76, 0.04], "Ge126": [1.59, 2.31, 1.28], "Ge122": [-1.56, 2.65, 1.07], "Ge117": [0.24, -1.91, 2.72], "Ge88": [-0.55, 1.08, -3.0], "O137": [0.16, -0.34, 3.41], "O148": [1.82, -2.16, 2.1], "O150": [-2.34, 3.03, -0.44], "Ge127": [-2.48, -2.84, 1.22], "O147": [1.88, 1.81, 2.92], "Ge81": [2.32, -1.79, -3.2], "O164": [-3.97, -1.93, 0.97], "O181": [-4.53, 0.66, -0.4], "Ge92": [3.62, 2.61, -1.33], "Ge115": [3.26, -2.89, 1.47], "Ge121": [-4.37, 1.4, 1.18], "O144": [4.5, -1.68, 1.66], "Ge95": [-5.09, -0.4, -1.7], "O170": [5.13, -1.63, -1.1], "O167": [-5.04, 0.29, 2.36], "Ge119": [-5.21, -1.43, 2.12], "O183": [-5.21, 2.92, 1.07]}}, "other_routes_in_r²SCAN": ["Its top lies 0.38 eV under the given one's, and in it O195–H197 doesn't change as named and Ge91–O195 doesn't change as named."], "run_times": ["r²SCAN relaxation in our DFT code (193 atoms): 119 s on 16 vCPUs (AMD EPYC).", "r²SCAN single point with a search for lower states in our DFT code, 5 runs (193 to 196 atoms): 159 to 364 s each on 16 vCPUs (AMD EPYC, AMD EPYC 9755, Intel Xeon 6975P-C).", "sketches of the reaction's routes from a model of springs: 6 s on 2 vCPUs (AMD EPYC).", "searches for saddles and their ends with a learned potential, and not DFT (196 atoms): 85 s on one shared H100.", "r²SCAN single point in our DFT code, 4 runs (196 atoms): 59 to 79 s each on 16 vCPUs (AMD EPYC).", "r²SCAN relaxation of a reaction's end in our DFT code, 9 runs (193 to 196 atoms): 137 to 611 s each on 16 vCPUs (AMD EPYC, Intel Xeon).", "r²SCAN elastic band in our DFT code, 2 runs (196 atoms): 755 to 1,178 s each on 32 vCPUs (AMD EPYC).", "HSE06 relaxation in our DFT code (193 atoms): 317 s on 32 vCPUs (AMD EPYC).", "HSE06 single point with a search for lower states in our DFT code (193 atoms): 48 s on one H200.", "HSE06 relaxation of a reaction's end in our DFT code, 3 runs (193 to 196 atoms): 297 to 566 s each on 32 vCPUs (AMD EPYC, AMD EPYC 9755, Intel Xeon).", "HSE06 elastic band in our DFT code (196 atoms): 4,707 s on 32 vCPUs (Intel Xeon).", "HSE06 single point with a search for lower states in our DFT code, 3 runs (196 atoms): 800 to 1,555 s each on 32 vCPUs (AMD EPYC, Intel Xeon).", "HSE06 single point with a search for lower states in our DFT code (193 atoms): 43 s on one H100.", "HISS single point with a search for lower states in our DFT code, 3 runs (196 atoms): 880 to 1,133 s each on 32 vCPUs (AMD EPYC).", "HISS single point with a search for lower states in our DFT code (193 atoms): 60 s on one H200.", "HISS single point with a search for lower states in our DFT code (193 atoms): 58 s on one H100.", "RPBE single point with a search for lower states in our DFT code, 5 runs (193 to 196 atoms): 125 to 438 s each on 16 vCPUs (AMD EPYC, Intel Xeon, Intel Xeon 6975P-C).", "r²SCAN+rVV10 single point with a search for lower states in our DFT code, 5 runs (193 to 196 atoms): 193 to 315 s each on 16 vCPUs (AMD EPYC, AMD EPYC 9755, Intel Xeon).", "r²SCAN displacements of hydrogen in our DFT code, 3 runs (196 atoms): 266 to 476 s each on 16 vCPUs (AMD EPYC 9755, Intel Xeon, Intel Xeon 6975P-C)."]}